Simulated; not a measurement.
{"formula": "Sr4Ir6O19", "space_group": "I23", "property": "surface energy and work function", "of": {"face": "(1 1 0)", "terminations": ["0.5 Sr (out of SrO2), with IrO2 at 0.27 Å, 3 O at 0.43 Å, 2 Ir at 1.33 Å, 3 O at 2.23 Å, IrO2 at 2.38 Å, SrO2 at 2.68 Å and Ir at 3.55 Å beneath it as cut", "Sr0.5O2 (out of SrO2), with Ir at 0.86 Å beneath it as cut"]}, "method": {"name": "r²SCAN on a slab", "program": "dft", "known_error": "In our r²SCAN tests on four faces of Fe and Ni, work functions were 0.25 to 1.0 eV too low, and Fe's mean surface energy matched measurement; other magnets' are untested."}, "notes": ["The slab was started in the crystal's magnetic order, and no other was tried at the face.", "The surface stress is rough: in our test on one face of a metal, it went from 0.8 to 1.9 N/m with the mesh and the thickness.", "The moments are sizes, for each element's outermost atoms, however deep those lie. Each is within a sphere whose radius is about 0.4 of its atom's shortest bond, so a change in that bond at the face changes the value by that alone.", "The cut shares one plane's atoms unevenly between the two sides, and a face that ends in a whole plane can have very different values.", "The cut breaks 10.7 Sr–O (2.39 to 2.76 Å) and 6.6 Ir–O (1.92 to 1.93 Å) bonds per nm², for the two new faces together.", "The slab's two sides differ, so its energy and stress are their means, and any pair of numbers is in the order of the terminations.", "The slab is bare and stoichiometric. A learned potential (PET-OMat) chose its cut and starting positions, from which r²SCAN relaxed it, with its middle held. A reconstruction may have been missed, and no other thickness was tried.", "The values leave out spin–orbit coupling.", "The remaining notes are on the crystal's structure and ground state.", "Without a U, r²SCAN can turn an insulating oxide or halide with moments into a metal.", "The magnetic orders were compared without spin–orbit coupling, which is strong on Ir, and can change which is lowest.", "r²SCAN can give a metal moments that are too large, or that the real one lacks, and can choose the wrong order."], "caution": "Some of these results are doubtful; see the notes after them.", "values": {"mean_surface_energy_J_per_m2": 1.26, "work_function_eV": [5.34, 4.9], "mean_tensile_surface_stress_averaged_over_directions_N_per_m": 0.4, "outer_atoms_move_out_from_slab_middle_A": [{"Sr": -0.64}, {"O": {"least": -0.19, "greatest": 0.46}, "Sr": -0.65}], "moment_within_spheres_of_topmost_atoms_μB": [{"Ir": 0.33}, {"Ir": 0.28}], "their_moment_within_spheres_in_the_crystal_μB": [{"Ir": 0.51}, {"Ir": 0.51}]}, "structure": {"cell": {"a": 9.273}, "sites": [["Sr", "8c", 0.1488, 0.1488, 0.1488], ["Ir", "12e", 0.1613, 0.5, 0], ["O", "2a", 0, 0, 0], ["O", "12d", 0.3595, 0, 0], ["O", "24f", -0.0039, 0.2918, 0.3397]], "relaxed_in": "r²SCAN", "starting_structure": "a calculated one from the Alexandria database", "slab": {"atoms": 116, "thickness_A": 13.1, "surface_cell": {"a": 9.27, "b": 13.11, "gamma": 90.0}}}, "ground_state": {"method": "r²SCAN", "program": "dft", "energy_above_hull_meV_per_atom": 0, "magnetic_order": "antiferromagnetic"}, "notes_on_the_results": {"notes": ["Relaxing moves Sr atoms by up to 1.4 Å, so the values are of a face that has rearranged, and may no longer end as it was cut.", "Another cut of this face gives 1.25 J/m², as the mean of its two sides.", "Another cut of this face gives 1.2 J/m², as the mean of its two sides.", "The remaining notes are on the crystal's structure and ground state.", "Spin–orbit coupling takes the ground state's density of states at the Fermi level from 0.20 to 0.41 per eV per atom.", "By the formula's charges, its Ir has four 5d electrons, and in an octahedron spin–orbit coupling usually leaves such an ion with no moment (J = 0). So the real crystal may well have no moments on Ir, and no order of them. In our tests K₂OsBr₆ and Ba₂YIrO₆ kept their moments even with the coupling, though both are really non-magnetic (Warzanowski et al., doi:10.1103/PhysRevB.108.125120, 2023; and Hammerath et al., arXiv:1707.06027, 2017)."]}, "run_times": {"this_property": ["The learned potential PET-OMat, first guess at the structure, which DFT may not use (58 atoms): 13 s on 4 vCPUs (Intel Xeon).", "The learned potential PET-OMat, screening and relaxations of candidate slabs, 6 runs: from 8 s (at most 96 atoms) to 6.1 min (at most 158 atoms, 1 face) on 16 vCPUs, summing to 14 min.", "r²SCAN relaxation in a fixed cell, 5 runs (116 atoms, spin-polarised, cell with vacuum): from 6.3 min (9 k-points, 9 steps) to 26 min (12 k-points, 17 steps) on 16 vCPUs (AMD EPYC), summing to 68 min.", "r²SCAN single point, 8 runs (spin-polarised): from 3.4 min (58 atoms, 252 k-points) to 21 min (116 atoms, 30 k-points, cell with vacuum) on 16 vCPUs (AMD EPYC), summing to 78 min.", "Together these used 43 vCPU-hours.", "These runs were for 5 cuts of its faces together."]}}